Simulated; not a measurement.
{"formula": "Al3O3N", "space_group": "Pnma", "property": "surface energy and band edges", "of": {"face": "(0 0 1)", "termination": "half a plane of Al2O4, with Al at 1.06 Å beneath it as cut"}, "method": {"name": "r²SCAN on a slab, with HSE06 for the band edges that are marked so", "program": "dft", "known_error": "In our tests on ten faces, ionisation energies were on average 0.4 eV off in HSE06 and 0.8 in r²SCAN, and up to 1.1 and 1.7 too low (MgO), and seven faces' affinities 0.3 and 0.4 eV off on average, and up to 0.9 and 1.2; the surface energy is untested."}, "notes": ["The band edges are the crystal's own, and leave out the face's states in the gap.", "The cut leaves half of one plane on each side, and a face that ends in a whole plane can have very different values.", "The cut breaks 31.5 Al–O (1.95 to 1.97 Å) bonds per nm², for the two new faces together.", "The slab is bare and stoichiometric. A learned potential (PET-OMat) chose its cut and starting positions, from which r²SCAN relaxed it, with its middle held. A reconstruction may have been missed.", "The remaining notes are on the crystal's structure and ground state.", "The gap in r²SCAN is typically 20 to 30% too narrow, by our tests."], "values": {"surface_energy_J_per_m2": 1.92, "ionisation_energy_eV": 8.21, "electron_affinity_eV": 3.16, "ionisation_energy_hse06_eV": 8.87, "electron_affinity_hse06_eV": 2.98, "gap_at_face_eV": 4.38, "filled_surface_states_above_valence_top_eV": 0.2, "empty_surface_states_below_conduction_bottom_eV": 0.46, "tensile_surface_stress_averaged_over_directions_N_per_m": -0.5, "outer_atoms_move_out_from_slab_middle_A": {"Al": -0.2, "O": 0.17}}, "structure": {"cell": {"a": 5.66, "b": 5.613, "c": 7.995}, "sites": [["Al", "4a", 0, 0, 0], ["Al", "4c", 0.007, 0.25, 0.3822], ["Al", "4c", 0.2499, 0.25, 0.7429], ["O", "4c", 0.2405, 0.25, 0.9876], ["O", "8d", 0.0017, 0.0134, 0.7539], ["N", "4c", 0.2729, 0.25, 0.5083]], "relaxed_in": "r²SCAN", "starting_structure": "a calculated one from the Alexandria database", "slab": {"atoms": 84, "thickness_A": 24.0, "surface_cell": {"a": 5.61, "b": 5.66, "gamma": 90.0}}}, "ground_state": {"method": "r²SCAN", "program": "dft", "energy_above_hull_meV_per_atom": 54, "magnetic_order": "none"}, "run_times": {"this_property": ["The learned potential PET-OMat, first guess at the structure, which DFT may not use (28 atoms): 11 s on 4 vCPUs (AMD EPYC).", "The learned potential PET-OMat, screening and relaxations of candidate slabs, 3 runs (at most 128 atoms): from 2.9 min (1 face) to 11 min (12 faces) on 16 vCPUs (AMD EPYC), summing to 17 min.", "r²SCAN relaxation in a fixed cell, 8 runs (9 k-points, cell with vacuum): from 17 s (56 atoms, 5 steps) to 53 s (140 atoms, 5 steps) on 16 vCPUs (AMD EPYC), summing to 3.8 min.", "r²SCAN single point, 9 runs (cell with vacuum): from 15 s (84 atoms, 4 k-points) to 42 s (140 atoms, 9 k-points) on 16 vCPUs (AMD EPYC), summing to 3.5 min.", "r²SCAN single point, 6 runs: from 12 s (28 atoms, 60 k-points) to 33 s (56 atoms, 6 k-points, cell with vacuum) on 4 vCPUs (AMD EPYC), summing to 2.1 min.", "r²SCAN single point with band energies, 4 runs (cell with vacuum): from 49 s (84 atoms, 12 k-points, bands at 22 k-points) to 88 s (140 atoms, 9 k-points, bands at 16 k-points) on 16 vCPUs (AMD EPYC), summing to 4.2 min.", "r²SCAN single point with band energies, 2 runs (28 atoms, bands at 1 k-point): 8 s (24 k-points) and 9 s (36 k-points) on 4 vCPUs (AMD EPYC).", "HSE06 single point, 5 runs: from 14 s (28 atoms, 24 k-points) to 80 s (84 atoms, 4 k-points, cell with vacuum) on 16 vCPUs (AMD EPYC), summing to 4.2 min.", "Together these used 9.0 vCPU-hours.", "These runs were for 4 cuts of its faces together."]}}